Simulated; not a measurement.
{"formula": "Cu2HgSnTeSe3", "space_group": "Cm", "property": "lattice thermal conductivity", "of": {"temperature_K": 600}, "method": {"name": "the phonons' Boltzmann equation with three-phonon, four-phonon and isotope scattering but none by electrons, and wave-like tunnelling between branches, on forces from r²SCAN+rVV10", "program": "The DFT code, phono3py 4.13 and FourPhonon 1.3, with our own scripts for the force constants", "known_error": "In our tests near 300 K, some in PBEsol, crystals that were too anharmonic for this method or had imaginary modes came out at 0.3 to 4 times the measured value."}, "notes": ["Te and Se are ordered here on sites with like surroundings, over which a real sample may mix them at random. The conductivity is the ordered model's. Scattering by disorder is left out, so the disordered alloy's may be several times lower, above all where it mixes unlike masses.", "An element's sites are numbered in the order in which the structure lists them.", "The supercells' electrons are smeared by 0.2 eV, which weakens any anomaly that comes from the Fermi surface.", "Wavevectors q are in the reciprocal axes of the conventional cell.", "The values leave out spin–orbit coupling.", "The remaining notes are on the crystal's structure and ground state.", "r²SCAN+rVV10 puts Cu's and Ag's filled d levels too high, so such a compound's gap is typically 0.6 to 1.1 eV too narrow, and can close."], "caution": "Some of these results are doubtful; see the notes after them.", "values": {"conductivity_W_per_m_K": null}, "structure": {"cell": {"a": 8.395, "b": 8.381, "c": 7.148, "beta": 125.47}, "sites": [["Cu", "4b", 0, 0.2364, 0], ["Hg", "2a", 0.4913, 0, 0.4813], ["Sn", "2a", 0.9774, 0, 0.4819], ["Te", "2a", 0.381, 0, 0.7805], ["Se", "2a", 0.8843, 0, 0.7687], ["Se", "4b", 0.3508, 0.2574, 0.2052]], "relaxed_in": "r²SCAN+rVV10", "starting_structure": "a calculated one from the Open Quantum Materials Database"}, "ground_state": {"method": "r²SCAN+rVV10", "program": "dft", "energy_above_hull_meV_per_atom": 30, "magnetic_order": "none"}, "notes_on_the_results": {"notes": ["The conductivity isn't settled, since in displacements as large as thermal motion's at 600 K the cubic forces are 33.7% of the harmonic ones, and we trust force constants of the lattice at rest only up to 30%. The fitted force constants give no imaginary phonon.", "Its phonons' widths are on average 11.2% of their frequencies, where we trust this perturbation theory only up to 8%. Without four-phonon scattering, whose calculated rates are unsure once they are so high, the mean width would be 6.6%. The solution itself came to 0.75 W/(m K), as a mean over directions. That and the figures below may be far off, and count as no values. In our tests, crystals that were too anharmonic mostly came out at 0.4 to 0.9 times their measured conductivities, but CuI at 4 times. The force constants were fitted to the forces in 178 randomly displaced supercells, without the long-range forces of Born charges, which need a gap.", "By direction, the solution came to 0.85 W/(m K) along a, 0.82 along b and 0.69 along c, and its principal values are 0.58, 0.82 and 0.85. The lowest lies 3° from the normal to a and b.", "In r²SCAN+rVV10 the crystal has no gap, or one of under 0.1 eV. Heat that electrons carry, which is most of a good metal's, is left out, and so is their scattering of phonons. In our test, InAs, InSb and black phosphorus, whose calculated gaps are under 0.1 eV, came within 13% of their measured conductivities. Cu, TiC and θ-TaN came within 15% of the lattice's part in published calculations that have that scattering, but W was 4 times as high. Al was about 2 to 3.5 times as high as published even without it. TiN, HfN, TaC and NbC, which were checked for their high values, were 4 to 9 times as high as published lattice parts.", "The heat capacity is 1.60 MJ/(m³ K). In displacements as large as classical thermal motion's, the cubic forces are 34% of the harmonic ones. The strongest bonds set that figure, which says little of a loosely held atom. Over all the modes, most of which carry little heat, the phonons' widths are on average 11.2% of their frequencies, and would be 6.6% without four-phonon scattering. Four-phonon collisions make 39% of the scattering of those that carry the heat.", "Half of the heat is carried by phonons below 21 cm⁻¹, and nine tenths below 84, in a spectrum that reaches 230. Half is carried by free paths of over 23 nm, in modes that hold 0.39% of the heat capacity. Half is carried by phonons that are faster than 1.6 km/s, and half by those that live longer than 12 ps. These medians follow whichever modes still carry the heat, so more scattering can raise them.", "By frequency, in steps of 10 cm⁻¹ from zero, the shares of the heat are 15, 28, 21, 4, 7, 5, 4, 5, 5 and 3%, with 4% above 100. By branch, counted from the lowest at each wavevector, the first 6 carry 35, 20, 11, 4, 5 and 3%, and the other 18 together 22%.", "These are the 8 modes with the largest shares of the heat on this mesh of 1,458 wavevectors, each with its number of equivalent wavevectors, its frequency, speed and lifetime, and their joint share: branch 1 at q = (1/9, 1/9, −1/9), ×4, 11 cm⁻¹, 1.9 km/s, 80 ps, 3.9%; branch 1 at q = (1/9, 1/9, 0), ×4, 11 cm⁻¹, 1.9 km/s, 73 ps, 3.9%; branch 1 at q = (0, 1/9, 0), ×2, 6 cm⁻¹, 1.4 km/s, 240 ps, 3.1%; branch 1 at q = (1/9, 0, −1/9), ×2, 8 cm⁻¹, 1.6 km/s, 130 ps, 3.1%; branch 2 at q = (0, 1/9, 0), ×2, 8 cm⁻¹, 1.9 km/s, 120 ps, 2.9%; branch 3 at q = (0, 0, 1/9), ×2, 21 cm⁻¹, 3.2 km/s, 30 ps, 2.7%; branch 1 at q = (1/9, 0, 0), ×2, 8 cm⁻¹, 1.6 km/s, 110 ps, 2.4%; branch 3 at q = (1/9, 0, −1/9), ×2, 21 cm⁻¹, 3.6 km/s, 17 ps, 1.9%. The modes nearest Γ also stand for the longer waves that the mesh misses, so their shares, and those of the lowest frequencies, depend on the mesh. The four-phonon rates are sampled at random, so the lifetime and share of a mode that is scattered mostly that way can be far off.", "It would be 66% higher without four-phonon scattering, the same with one isotope of each element, and 1% lower by relaxation times, which treat every collision as resisting the flow. Tunnelling between modes gives 18% of it, or 0.14 W/(m K), which is left out of the shares of the heat above. Our own correction for the longest sound waves, which phono3py's mesh samples poorly, gives 12% of the conductivity. In grains of 100 nm, whose walls scatter every phonon, it is 0.58 W/(m K), or 77% as much. That includes 0.14 W/(m K) of tunnelling, which was calculated again with the walls' scattering added to the modes' widths. Of the heat in those grains, tunnelling aside, half is carried below 30 cm⁻¹ and nine tenths below 90, and the lowest three branches carry 54%. With tunnelling, the conductivity within such a grain is 0.65 W/(m K) along a, 0.63 along b and 0.53 along c. Tunnelling isn't calculated again for the mean values without four-phonon scattering and with one isotope of each element, but is held at 0.14 W/(m K).", "By the fitted force constants, the lowest optical mode at Γ is 33 cm⁻¹, moving the atoms mostly along b, with 48% of its kinetic energy on Hg, 21% on Cu, 15% on Te and 15% on Se; and the lowest mode of the waves that double the cell, at q = (0, 0, 1/2), is 24 cm⁻¹, moving the atoms mostly along b, with 62% of its kinetic energy on Hg and 16% on Se (12% on Se2). Under 40 cm⁻¹ the fit can be off by tens of cm⁻¹, and can hide a weak instability. A mode can be low because its atoms are heavy, so these shares needn't show which atom is held most loosely.", "At 600 K its phonons are strongly damped. Heat then also shifts their frequencies, which is left out, and can change the value by a third or more.", "A separate calculation of its harmonic spectrum, by frozen waves, found no imaginary mode at its own wavevectors."]}, "run_times": {"this_property": ["Drawing of randomly displaced supercells: 1 s on 4 vCPUs (AMD EPYC).", "r²SCAN+rVV10 single point, 182 runs: from 15 s (24 atoms, 36 k-points) to 83 s (40 atoms, 60 k-points) on 16 vCPUs (AMD EPYC), summing to 91 min.", "phono3py and FourPhonon, phonon Boltzmann transport with three-phonon scattering and randomly sampled four-phonon processes, after a fit of force constants to given forces (8 atoms, 1,458 three-phonon q-points): 5.4 min on 16 vCPUs (AMD EPYC).", "Together these used 26 vCPU-hours."]}}